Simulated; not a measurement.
{"formula": "Rh3PdGe2", "space_group": "Pmc2_1", "property": "Bader charges", "method": {"name": "r²SCAN, with Bader's analysis of the density", "program": "our DFT code", "known_error": "In our tests on over 100 crystals, our DFT code's and VASP's mean charges of an element differed by 0.01 e in the median, and by about 0.3 e at most, in perchlorates, where our DFT code's match a calculation with all the electrons."}, "notes": ["Sites are numbered by element in the order of the structure's list, and are given only where an element's atoms differ by 0.05 e or more.", "A Bader charge is not an oxidation state: in a salt it's usually smaller, and in an alloy it also counts how the atoms share the space.", "Our own script averages the atoms' charges, and gives any maximum of the density on a bond between two like atoms of a non-metal or metalloid to those atoms.", "Electrons between the atoms, as in an electride, count as an atom's unless the density has a maximum there."], "structure": {"cell": {"a": 4.025, "b": 7.504, "c": 5.645}, "sites": [["Rh", "2a", 0, 0.0519, 0], ["Rh", "2a", 0, 0.322, 0.3681], ["Rh", "2b", 0.5, 0.1807, 0.6889], ["Pd", "2b", 0.5, 0.4468, 0.0609], ["Ge", "2a", 0, 0.3514, 0.8007], ["Ge", "2b", 0.5, 0.1389, 0.2596]], "relaxed_in": "r²SCAN", "starting_structure": "a calculated one from the Alexandria database"}, "values": {"mean_charges_e": {"Rh": -0.28, "Pd": -0.17, "Ge": 0.51}, "charges_of_unlike_sites_e": {"Rh1": -0.2, "Rh2": -0.31, "Rh3": -0.34}, "mean_basin_volumes_Å3": {"Rh": 15.3, "Pd": 15.3, "Ge": 12.0}}, "ground_state": {"method": "r²SCAN", "program": "our DFT code", "energy_above_hull_meV_per_atom": 8, "magnetic_order": "none"}, "run_times": {"this_property": ["Our DFT code, r²SCAN single point with Bader charges (12 atoms, 540 k-points): 14 s on 16 vCPUs (AMD EPYC)."]}}